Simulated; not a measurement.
{"series": "Exchange of X in SiH2X2 with NH3, in the gas", "what_changes": "the ligand X", "about": "These values are gathered from the members' own records, and the series may have further members that aren't given here. A pair of members is compared in the methods that have both. The methods disagree on it if two put it in opposite orders, each by more than any stated margin, and it's otherwise too close to tell if one is within that margin. Signs are counted likewise. A percentage is null where the mean size is within the margin. Agreement between methods doesn't show that they're right.", "quantities": [{"quantity": "the reaction's enthalpy at 298 K, in kJ/mol", "methods_and_checks": ["Single points, in Gaussian bases, on PBE0-D3(BJ) structures, with shared vibrational and spin–orbit terms. CCSD(T) is in a triple-zeta basis, with MP2's correction to quadruple zeta. A member may never have been made. The check that follows covers only the members that are marked as within it. On 30 measured exchange enthalpies (nearly all the mean, per ligand, of replacing all of a centre's halides, methyls or hydrides with HF or water), ωB97M-V is off by a mean of 5 kJ/mol (11%), and passes the marks that were set beforehand."], "members": [{"member": "SiH2Me2 (X = Me)", "note": "It's within the check.", "ωB97M-V": -51.5, "PBE0-D3(BJ)": -47.4, "r²SCAN-D4": -52.0, "ωB97M(2)": -52.1, "CCSD(T)": -52.6}, {"member": "SiH2(SiH3)2 (X = SiH3, silyl)", "ωB97M-V": -38.7, "PBE0-D3(BJ)": -20.4, "r²SCAN-D4": -28.2, "ωB97M(2)": -38.5, "CCSD(T)": -35.2}, {"member": "SiH2Cl2 (X = Cl)", "note": "It's within the check.", "ωB97M-V": 26.6, "PBE0-D3(BJ)": 29.1, "r²SCAN-D4": 28.9, "ωB97M(2)": 26.0, "CCSD(T)": 25.7}, {"member": "SiH2Br2 (X = Br)", "note": "It's within the check.", "ωB97M-V": 22.1, "PBE0-D3(BJ)": 27.2, "r²SCAN-D4": 24.5, "ωB97M(2)": 23.8, "CCSD(T)": 22.3}, {"member": "SiH2I2 (X = I)", "note": "It's within the check.", "ωB97M-V": 13.2, "PBE0-D3(BJ)": 21.9, "r²SCAN-D4": 16.1, "ωB97M(2)": 16.2, "CCSD(T)": 14.8}, {"member": "SiH2(NHtBu)2 (X = NHtBu, tert-butylamido)", "ωB97M-V": 3.5, "PBE0-D3(BJ)": 3.1, "r²SCAN-D4": 1.7, "ωB97M(2)": 2.6, "CCSD(T)": 3.0}, {"member": "SiH2(NMe2)2 (X = NMe2, dimethylamido)", "ωB97M-V": 5.4, "PBE0-D3(BJ)": 6.1, "r²SCAN-D4": 4.9, "ωB97M(2)": 5.8, "CCSD(T)": 6.3}, {"member": "SiH2(NEt2)2 (X = NEt2, diethylamido)", "ωB97M-V": 2.1, "PBE0-D3(BJ)": 2.2, "r²SCAN-D4": -0.8, "ωB97M(2)": 1.8, "CCSD(T)": 3.0}], "agreement": {"margin": 4.0, "all methods": {"on_each_member's_sign": {"agree": 6, "disagree": 0, "too_close_to_tell": 2}, "on_each_pair's_order": {"agree": 24, "disagree": 0, "too_close_to_tell": 4}}, "PBE0-D3(BJ) against ωB97M-V": {"on_each_member's_sign": {"agree": 6, "disagree": 0, "too_close_to_tell": 2}, "on_each_pair's_order": {"agree": 24, "disagree": 0, "too_close_to_tell": 4}, "mean_difference": 4.89, "mean_absolute_difference_as_percent_of_the_mean_size": 24.5, "mean_absolute_difference_in_changes_between_members_as_percent_of_their_mean_size": 21.3}, "r²SCAN-D4 against ωB97M-V": {"on_each_member's_sign": {"agree": 6, "disagree": 0, "too_close_to_tell": 2}, "on_each_pair's_order": {"agree": 25, "disagree": 0, "too_close_to_tell": 3}, "mean_difference": 1.55, "mean_absolute_difference_as_percent_of_the_mean_size": 14.6, "mean_absolute_difference_in_changes_between_members_as_percent_of_their_mean_size": 14.5}, "ωB97M(2) against ωB97M-V": {"on_each_member's_sign": {"agree": 6, "disagree": 0, "too_close_to_tell": 2}, "on_each_pair's_order": {"agree": 24, "disagree": 0, "too_close_to_tell": 4}, "mean_difference": 0.362, "mean_absolute_difference_as_percent_of_the_mean_size": 4.7, "mean_absolute_difference_in_changes_between_members_as_percent_of_their_mean_size": 4.8}, "CCSD(T) against ωB97M-V": {"on_each_member's_sign": {"agree": 6, "disagree": 0, "too_close_to_tell": 2}, "on_each_pair's_order": {"agree": 24, "disagree": 0, "too_close_to_tell": 4}, "mean_difference": 0.575, "mean_absolute_difference_as_percent_of_the_mean_size": 5.9, "mean_absolute_difference_in_changes_between_members_as_percent_of_their_mean_size": 5.6}}}, {"quantity": "the saddle point's enthalpy over the separate reactants at 298 K, in kJ/mol", "methods_and_checks": ["Single points, in Gaussian bases, on PBE0-D3(BJ) structures, with shared vibrational and spin–orbit terms. CCSD(T) is in a triple-zeta basis, with MP2's correction to quadruple zeta. A member may never have been made. The check that follows covers only the members that are marked as within it. A check on 9 measured activation energies (of β-hydride elimination from alkyls of B, Al and Ga, and of the decay of SiH4, Si2H6 and GeH4) missed its marks, as only 5 gave a saddle in PBE0. With ωB97M-V added for such saddles, 9 of the same cases give one, and ωB97M-V is off by a mean of 10 kJ/mol (6.3%), and most on Si2H6, whose saddle lies under its products. Its changes between like molecules are 83% off, and too few are clear for a verdict. Any complex of the two reactants isn't calculated here. Where a Lewis acid meets a base such as NH3 or H2O, the barrier from their complex can be higher by 100 kJ/mol or more."], "members": [{"member": "SiH2Me2 (X = Me)", "ωB97M-V": 205.9, "PBE0-D3(BJ)": 193.7, "r²SCAN-D4": 192.8, "ωB97M(2)": 212.4, "CCSD(T)": 212.3}, {"member": "SiH2(SiH3)2 (X = SiH3, silyl)", "ωB97M-V": 147.8, "PBE0-D3(BJ)": 138.8, "r²SCAN-D4": 143.2, "ωB97M(2)": 156.2, "CCSD(T)": 159.8}, {"member": "SiH2Cl2 (X = Cl)", "ωB97M-V": 38.7, "PBE0-D3(BJ)": 27.7, "r²SCAN-D4": 27.1, "ωB97M(2)": 41.0, "CCSD(T)": 43.3}, {"member": "SiH2Br2 (X = Br)", "ωB97M-V": 23.9, "PBE0-D3(BJ)": 12.9, "r²SCAN-D4": 9.8, "ωB97M(2)": 24.4, "CCSD(T)": 25.0}, {"member": "SiH2I2 (X = I)", "ωB97M-V": 17.2, "PBE0-D3(BJ)": 6.8, "r²SCAN-D4": 0.7, "ωB97M(2)": 17.1, "CCSD(T)": 16.9}, {"member": "SiH2(NHtBu)2 (X = NHtBu, tert-butylamido)", "ωB97M-V": 113.1, "PBE0-D3(BJ)": 97.9, "r²SCAN-D4": 98.3, "ωB97M(2)": 114.4, "CCSD(T)": 113.8}, {"member": "SiH2(NMe2)2 (X = NMe2, dimethylamido)", "ωB97M-V": 104.3, "PBE0-D3(BJ)": 90.9, "r²SCAN-D4": 90.6, "ωB97M(2)": 106.4, "CCSD(T)": 106.4}, {"member": "SiH2(NEt2)2 (X = NEt2, diethylamido)", "ωB97M-V": 112.9, "PBE0-D3(BJ)": 99.2, "r²SCAN-D4": 99.5, "ωB97M(2)": 115.2, "CCSD(T)": 115.0}], "agreement": {"margin": 4.0, "all methods": {"on_each_member's_sign": {"agree": 7, "disagree": 0, "too_close_to_tell": 1}, "on_each_pair's_order": {"agree": 27, "disagree": 0, "too_close_to_tell": 1}}, "PBE0-D3(BJ) against ωB97M-V": {"on_each_member's_sign": {"agree": 8, "disagree": 0}, "on_each_pair's_order": {"agree": 27, "disagree": 0, "too_close_to_tell": 1}, "mean_difference": -12.0, "mean_absolute_difference_as_percent_of_the_mean_size": 12.6, "mean_absolute_difference_in_changes_between_members_as_percent_of_their_mean_size": 3.1}, "r²SCAN-D4 against ωB97M-V": {"on_each_member's_sign": {"agree": 7, "disagree": 0, "too_close_to_tell": 1}, "on_each_pair's_order": {"agree": 27, "disagree": 0, "too_close_to_tell": 1}, "mean_difference": -12.7, "mean_absolute_difference_as_percent_of_the_mean_size": 13.3, "mean_absolute_difference_in_changes_between_members_as_percent_of_their_mean_size": 4.7}, "ωB97M(2) against ωB97M-V": {"on_each_member's_sign": {"agree": 8, "disagree": 0}, "on_each_pair's_order": {"agree": 27, "disagree": 0, "too_close_to_tell": 1}, "mean_difference": 2.91, "mean_absolute_difference_as_percent_of_the_mean_size": 3.1, "mean_absolute_difference_in_changes_between_members_as_percent_of_their_mean_size": 4.3}, "CCSD(T) against ωB97M-V": {"on_each_member's_sign": {"agree": 8, "disagree": 0}, "on_each_pair's_order": {"agree": 27, "disagree": 0, "too_close_to_tell": 1}, "mean_difference": 3.59, "mean_absolute_difference_as_percent_of_the_mean_size": 3.8, "mean_absolute_difference_in_changes_between_members_as_percent_of_their_mean_size": 5.8}}}]}